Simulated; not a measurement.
{"formula": "Ba2CaSb2", "space_group": "Ibam", "property": "effective masses", "method": {"name": "r²SCAN+rVV10 without spin–orbit coupling or phonons, as the bare bands' conductivity masses, averaged over each edge's carriers at 300 K", "program": "The DFT code and BoltzTraP2 26.3.1", "known_error": "In our tests against HSE06 with spin–orbit coupling, r²SCAN's mean masses were 8% off for the electrons of 12 semiconductors and 13% off for the holes of nine, which were mostly too light."}, "notes": ["A carrier's mass is the harmonic mean over directions.", "The distance to the next band is the least at one k-point, among the states within 0.1 eV of the edge.", "Spin–orbit coupling on its heavy atoms can change the masses markedly.", "Coordinates of k are in the reciprocal axes of the conventional cell.", "The remaining notes are on the crystal's structure and ground state.", "Without spin–orbit coupling, a narrow gap in r²SCAN+rVV10 of a compound of Sb, Te, Hg or Tl can be too wide as well as too narrow."], "values": {"electron_mass_mₑ": 0.37, "electron_masses_by_direction_mₑ": {"along c": 0.25, "along b": 0.37, "along a": 0.76}, "electron_density_of_states_mass_mₑ": 0.39, "effective_density_of_conduction_states_at_300_K_per_cm3": 6e+18, "conduction_bottom_at": "zone-boundary point k = (0, 1, 0)", "distance_to_the_next_conduction_band_eV": 0.09, "hole_mass_mₑ": 0.39, "hole_masses_by_direction_mₑ": {"along b": 0.25, "along c": 0.32, "along a": 2.1}, "hole_density_of_states_mass_mₑ": 0.51, "effective_density_of_valence_states_at_300_K_per_cm3": 9.2e+18, "valence_top_at": "zone-boundary point k = (0, 1, 0)", "distance_to_the_next_valence_band_eV": 0.33}, "structure": {"cell": {"a": 8.296, "b": 13.896, "c": 7.213}, "sites": [["Ba", "8j", 0.1546, 0.3558, 0], ["Ca", "4a", 0, 0, 0.25], ["Sb", "8j", 0.2383, 0.112, 0]], "relaxed_in": "r²SCAN+rVV10", "starting_structure": "a calculated one from the Open Quantum Materials Database"}, "ground_state": {"method": "r²SCAN+rVV10", "program": "dft", "energy_above_hull_meV_per_atom": 30, "magnetic_order": "none"}, "notes_on_the_results": {"notes": ["The remaining notes are on the crystal's structure and ground state.", "Another structure of this formula, one from Alexandria in space group P2_1/c, lies 16 meV per atom below the crystal."]}, "run_times": {"this_property": ["r²SCAN+rVV10 single point with band energies (10 atoms, 32 k-points, bands at 30 k-points): 17 s on 4 vCPUs (AMD EPYC).", "r²SCAN+rVV10 single point with band energies, 5 runs (10 atoms, 32 k-points): from 11 s (bands at 166 k-points) to 23 s (bands at 320 k-points) on 16 vCPUs (AMD EPYC), summing to 94 s.", "BoltzTraP2, band interpolation and Boltzmann transport (10 atoms, 4 bands, 470 irreducible k-points): 9 s on 4 vCPUs (AMD EPYC).", "Together these used 27 vCPU-minutes."]}}